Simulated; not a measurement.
{"film": "amorphous In–Ga oxide (In:Ga = 1:1)", "defect": "one added H", "series": "Added H atoms in amorphous In–Ga oxide (In:Ga = 1:1), from site to site", "method": "Plane-wave PAW DFT in our DFT code, at the one k-point (¼, ¼, ¼) and at the film's own fixed lattice. r²SCAN found the structures, with the middle of a smooth cutoff at 330 eV in the searches and then at 540 eV. HSE06, DD-PBE0 and HISS are single points at those structures, at 510 eV. DD-PBE0 has 1/ε∞ = 0.275 of exact exchange, by the film's calculated ε∞, and HISS is a double range-separated hybrid. An even number of electrons was relaxed without spin, and then tested for a lower magnetic state in r²SCAN, but in the hybrids only at saddles with a narrow gap. \"HSE06, relaxed\" is no single point, but has each structure converged again in HSE06. At each charge DFT relaxed starting structures about the site, and for a full shell that stayed there a learned potential proposed more. The lowest form at the site was taken, which needn't be the lowest in the cell. Where hops were searched, it then settled, step by step, into any lower minimum that it reaches with its electrons kept, either over less than 0.2 eV or, if that minimum is no hop away, by a way no higher than its lowest hop. Values are for the settled form unless they say otherwise. H was searched throughout one sphere, of radius 3.5 Å about an O, so its forms lie at different places. At +1 it's a hydroxyl. At −1 it was searched as H⁻ on metal, and separately as a hydroxyl beside two electrons that metals trap within 4.2 Å of the H, and a level takes the lower of those in each method unless it says otherwise. That second search mostly began by drawing two metals together as the O between them made way. It had no learned potential, hops or settling, so how fast its form arises is unknown, and charge 0 wasn't started from it. A hop moves an O or H by over 1.5 Å to another site, or changes what an H is bonded to. It keeps any trapped electrons at every minimum and saddle on its way, and in r²SCAN has a barrier back of at least 0.15 eV. Its barrier is r²SCAN's highest saddle over the start, with no zero-point energy or correction for images. Where it has several, those within 0.1 eV of that one were tested too, and some lower ones, as where its prefactor is large. Its rate adds the waiting time over any of them that lengthens the wait by a quarter or more in some method. An untested one may still be the slowest. A rate is along that one way, and counts no time in any minimum but the start. A hop's end may fall further. A single hop may be undone, so these aren't the activation energies of diffusion. Climbing-image nudged elastic bands (NEBs) ran towards the likeliest neighbouring minima. A saddle was sought at each hump, and any that converged was relaxed down both sides, until saddles, or NEBs with no hump, joined the two ends, or a few rounds had run. The lowest hops found are given, with each sort of end in turn. Rates are from harmonic transition-state theory with quantum modes and no thermal expansion, times Skodje and Truhlar's tunnelling factor for a parabolic barrier. A prefactor is one saddle's rate divided by exp(−barrier/kT), so it includes the zero-point energy, which the barrier leaves out. Every method's rate has r²SCAN's prefactor, in which any other mode within 15 cm⁻¹ of zero counts as 15. The modes are the whole cell's, at the lower cutoff. Structures and charges are r²SCAN's. In, Ga and Zn count as bonded to O within 2.65, 2.35 and 2.5 Å, and to H within 2.45, 2.2 and 2.25. A bond to O is broken or made if it passes that by 0.15 Å on both sides. Coordinates are in Å from the O, the vacant site, the H or the middle of two H.", "film's_making": "The film is modelled by 8 cubic, periodic and stoichiometric cells of 180 atoms, with no surface and no hydrogen of their own. A learned potential cooled each from a melt, at 10 K/ps from 1,900 to 700 K, at no pressure. r²SCAN relaxed the cells to zero pressure, though a cube keeps a shear stress of about 1 GPa, and aged them: it put a vacancy (neutral, and +2) or a proton at each O, or a hydride beside each metal atom, relaxed, undid that and relaxed again, and kept any form that was over 0.04 eV lower with no O–O or metal–metal bond. A wider search can still find lower ones. A sputtered or ALD film isn't made so, and its structure may differ.", "known_errors": "At 34 sites r²SCAN's search was repeated with twice the effort and another seed. Of their 50 lowest barriers, 37 stayed within 0.05 eV. The rest moved by a median of 24%, and three several-fold, mostly as the defect began in another form. At the full cutoff and with opposite finite differences, 12 hops' r²SCAN prefactors moved by 0.08 of a decade (root mean square; 20%), but the harmonic approximation itself wasn't tested. Converged again in cells eight times as large, in r²SCAN at the lower cutoff, 61 barriers moved by 0.10 eV (root mean square; 12% of their mean), and most where the defect rearranges the film widely. Nine more had saddles whose filled level lay over r²SCAN's conduction edge or within 0.3 eV of it, and at least four of those ionised. Even with their electrons kept at the defect, the nine fell by 25% on average (17% in HSE06 at those structures), and two by over 75%. At the same structures, 31 r²SCAN barriers differed in VASP by 0.05 eV (root mean square; 6%). Against the RPA at the same structures, 36 barriers of defects with H were on average 12% lower in r²SCAN, and 7 to 8% in HSE06 and DD-PBE0, while HISS's scattered by 12%. For 24 of bare vacancies, the root mean square difference was 5% in HSE06 and DD-PBE0, 10% in r²SCAN and 14% in HISS. ", "lab_check": "We found no measurement of single hops in a film, or of H⁻'s, so only H⁺'s long-range diffusion was tested. For H⁺ in crystalline In₂O₃, HSE06's diffusivity at 450 °C was 6 times the measured one, within our bar of 30 times, but its activation energy was 44% (0.21 eV) too high, which misses our bar of 25%. In amorphous InGaZnO₄, HSE06's diffusivity (a geometric mean of eight cells) was off from four measured ones by a factor of 12 (from the logarithms' root mean square), within the bar of 30, being about 12 times too low at 100 °C and 19 times too high at 400. Its activation energy was 54% (0.44 eV) over the slope through those four, which misses the bar of 25%, and the other methods' were 46 to 68% over. The search was widened after the first comparison, in which HSE06 had a factor of 14 and 61%. The four are from one study, by way of a later paper's figure, of films rich in H whose ratio we took to be 1:1:1, and don't lie on one line: deuterium's slope up to 200 °C is 0.89 eV, and H's from 300 °C is 1.29. In crystalline ZnO, where we set no bar as measured slopes disagree, HSE06's diffusivity at 300 °C was about 85 times two measured ones, which traps may lower. Models of films' anneals and transistors' drift that were built on like calculations have missed their tests against measurements.", "cell": {"atoms": "In36 Ga36 O108", "side_Å": 13.23, "film's_density_g/cm³": 6.02}, "site": "cell 6, site 109, an O that was chosen at random, apart from its cell's others", "charges": [{"charge": "+1", "start": {"hydrogen_is": "a hydroxyl", "hydrogen": [{"nearest_O_Å": 0.976, "next_O_Å": 2.2, "between_those_O_Å": 3.03, "nearest_O's_metals": "In at 2.16 Å (5 O), In at 2.36 Å (6 O)", "Bader_charge_e": 0.59}]}, "search": "18 relaxations at neighbouring places, 32 NEBs and 49 saddles", "hops": [{"hop": "the proton moves to another O", "saddles_on_the_way": 1, "H_moves_Å": [1.54], "film's_change": {"furthest_move": "In by 0.41 Å", "bonds_made": "1 In–O"}, "saddle": {"its_unstable_mode_moves_most": "H", "hydrogen": [{"nearest_O_Å": 1.219, "next_O_Å": 1.27, "between_those_O_Å": 2.45, "nearest_O's_metals": "In at 2.09 Å (5 O), In at 2.10 Å (5 O)", "Bader_charge_e": 0.61}], "atoms_within_3.5_Å_of_the_moving_H_xyz": "H 0.00 0.00 0.00; O 0.96 -0.75 0.09; O -0.96 0.67 -0.48; In 0.68 -1.07 -1.97; In -2.30 1.45 0.93; O 1.45 0.79 -2.39; In 2.78 -0.38 1.04; O -0.72 -1.78 2.39; In -2.60 -0.26 -1.77; In 0.78 2.64 -1.60; O -0.18 -3.03 -1.02; O -1.09 -1.02 -2.98; In -1.37 -3.02 0.79; O 0.73 3.37 0.48", "imaginary_wavenumber_cm⁻¹": 1097}, "end": {"hydrogen_is": "a hydroxyl", "hydrogen": [{"nearest_O_Å": 0.977, "next_O_Å": 2.04, "between_those_O_Å": 2.85, "nearest_O's_metals": "In at 2.13 Å (5 O), In at 2.17 Å (6 O), In at 2.48 Å (6 O)", "Bader_charge_e": 0.61}]}, "end_over_the_start_eV": {"r²SCAN": 0.19, "HSE06": 0.19, "DD-PBE0": 0.19, "HISS": 0.18, "HSE06, relaxed": 0.18}, "barrier_eV": {"r²SCAN": 0.56, "HSE06": 0.57, "DD-PBE0": 0.59, "HISS": 0.65, "HSE06, relaxed": 0.55}, "barrier's_range_across_methods": {"eV": 0.09, "percent_of_their_mean": 16}, "zero-point_change_eV": -0.13, "rates": {"100 °C": {"prefactor_THz": 3800.0, "log10_of_the_rate_per_second": {"r²SCAN": 8.1, "HSE06": 7.9, "DD-PBE0": 7.6, "HISS": 6.8, "HSE06, relaxed": 8.1}, "range_in_decades": 1.3, "H's_rate_over_D's": 5.8}, "250 °C": {"prefactor_THz": 890.0, "log10_of_the_rate_per_second": {"r²SCAN": 9.6, "HSE06": 9.5, "DD-PBE0": 9.3, "HISS": 8.7, "HSE06, relaxed": 9.6}, "range_in_decades": 0.9, "H's_rate_over_D's": 3.3}, "400 °C": {"prefactor_THz": 440.0, "log10_of_the_rate_per_second": {"r²SCAN": 10.5, "HSE06": 10.4, "DD-PBE0": 10.2, "HISS": 9.8, "HSE06, relaxed": 10.5}, "range_in_decades": 0.7, "H's_rate_over_D's": 2.5}}}, {"hop": "the proton moves to another O", "saddles_on_the_way": 1, "H_moves_Å": [2.86], "film's_change": {"furthest_move": "In by 0.49 Å", "bonds_made": "2 In–O"}, "saddle": {"its_unstable_mode_moves_most": "H", "hydrogen": [{"nearest_O_Å": 1.161, "next_O_Å": 1.31, "between_those_O_Å": 2.44, "nearest_O's_metals": "Ga at 1.89 Å (4 O), Ga at 1.90 Å (4 O), In at 2.45 Å (7 O)", "Bader_charge_e": 0.61}], "atoms_within_3.5_Å_of_the_moving_H_xyz": "H 0.00 0.00 0.00; O 0.44 1.05 0.23; O -0.56 -0.98 -0.67; In 0.63 0.54 -2.16; Ga 2.32 0.85 0.41; Ga -0.88 2.11 1.08; In -2.22 -1.07 0.58; O -1.95 0.67 1.64; O 2.45 -0.67 1.44; O 2.66 0.84 -1.41; In 0.18 -2.81 -1.76; O 1.34 -1.39 -2.72; O 0.38 2.70 -2.17", "imaginary_wavenumber_cm⁻¹": 812}, "end": {"hydrogen_is": "a hydroxyl", "hydrogen": [{"nearest_O_Å": 0.977, "next_O_Å": 2.09, "between_those_O_Å": 2.58, "nearest_O's_metals": "Ga at 1.94 Å (4 O), Ga at 1.97 Å (5 O), In at 2.56 Å (7 O)", "Bader_charge_e": 0.61}]}, "end_over_the_start_eV": {"r²SCAN": 0.59, "HSE06": 0.66, "DD-PBE0": 0.67, "HISS": 0.73, "HSE06, relaxed": 0.62}, "barrier_eV": {"r²SCAN": 1.04, "HSE06": 0.94, "DD-PBE0": 0.93, "HISS": 0.83, "HSE06, relaxed": 0.92}, "barrier's_range_across_methods": {"eV": 0.21, "percent_of_their_mean": 23}, "zero-point_change_eV": -0.07, "rates": {"100 °C": {"prefactor_THz": 230.0, "log10_of_the_rate_per_second": {"r²SCAN": 0.3, "HSE06": 1.7, "DD-PBE0": 1.8, "HISS": 3.1, "HSE06, relaxed": 2.0}, "range_in_decades": 2.9, "H's_rate_over_D's": 4.2}, "250 °C": {"prefactor_THz": 96.0, "log10_of_the_rate_per_second": {"r²SCAN": 3.9, "HSE06": 4.9, "DD-PBE0": 5.0, "HISS": 6.0, "HSE06, relaxed": 5.2}, "range_in_decades": 2.0, "H's_rate_over_D's": 2.8}, "400 °C": {"prefactor_THz": 59.0, "log10_of_the_rate_per_second": {"r²SCAN": 6.0, "HSE06": 6.7, "DD-PBE0": 6.8, "HISS": 7.5, "HSE06, relaxed": 6.9}, "range_in_decades": 1.6, "H's_rate_over_D's": 2.3}}}, {"hop": "the proton moves to another O", "saddles_on_the_way": 1, "H_moves_Å": [3.01], "film's_change": {"furthest_move": "In by 0.55 Å", "move_over_0.5_Å": "1 In", "bonds_made": "1 In–O"}, "saddle": {"its_unstable_mode_moves_most": "H", "hydrogen": [{"nearest_O_Å": 1.209, "next_O_Å": 1.28, "between_those_O_Å": 2.48, "nearest_O's_metals": "In at 2.10 Å (4 O), In at 2.36 Å (7 O), In at 2.41 Å (6 O)", "Bader_charge_e": 0.61}], "atoms_within_3.5_Å_of_the_moving_H_xyz": "H 0.00 0.00 0.00; O -0.94 -0.09 -0.76; O 1.07 0.19 0.66; Ga 1.72 1.86 0.30; O 0.63 -2.51 -0.28; In 0.08 1.56 -2.10; O 0.13 2.65 -0.07; In -2.67 0.19 0.41; In 2.25 -1.53 0.48; In -0.17 -1.95 -2.09; O 0.84 -0.31 -2.83; O -2.29 1.85 1.49; O 2.28 1.89 -1.53", "imaginary_wavenumber_cm⁻¹": 962}, "end": {"hydrogen_is": "a hydroxyl", "hydrogen": [{"nearest_O_Å": 0.967, "next_O_Å": 2.53, "between_those_O_Å": 2.67, "nearest_O's_metals": "Ga at 1.94 Å (4 O), Ga at 2.20 Å (6 O), In at 2.22 Å (5 O)", "Bader_charge_e": 0.59}]}, "end_over_the_start_eV": {"r²SCAN": 0.28, "HSE06": 0.29, "DD-PBE0": 0.29, "HISS": 0.27, "HSE06, relaxed": 0.27}, "barrier_eV": {"r²SCAN": 1.1, "HSE06": 1.12, "DD-PBE0": 1.14, "HISS": 1.2, "HSE06, relaxed": 1.07}, "barrier's_range_across_methods": {"eV": 0.13, "percent_of_their_mean": 11}, "zero-point_change_eV": -0.13, "rates": {"100 °C": {"prefactor_THz": 4100.0, "log10_of_the_rate_per_second": {"r²SCAN": 0.8, "HSE06": 0.5, "DD-PBE0": 0.2, "HISS": -0.6, "HSE06, relaxed": 1.1}, "range_in_decades": 1.7, "H's_rate_over_D's": 5.0}, "250 °C": {"prefactor_THz": 1100.0, "log10_of_the_rate_per_second": {"r²SCAN": 4.4, "HSE06": 4.3, "DD-PBE0": 4.0, "HISS": 3.5, "HSE06, relaxed": 4.7}, "range_in_decades": 1.2, "H's_rate_over_D's": 3.1}, "400 °C": {"prefactor_THz": 580.0, "log10_of_the_rate_per_second": {"r²SCAN": 6.5, "HSE06": 6.4, "DD-PBE0": 6.2, "HISS": 5.8, "HSE06, relaxed": 6.7}, "range_in_decades": 1.0, "H's_rate_over_D's": 2.4}}}]}, {"charge": "−1", "start": {"hydrogen_is": "H on metal", "hydrogen": [{"nearest_O_Å": 2.376, "its_metals": "Ga at 1.76 Å (4 O), In at 1.86 Å (5 O)", "Bader_charge_e": -0.45}]}, "search": "22 relaxations at neighbouring places, 15 NEBs and 23 saddles", "ionising": "It can give electrons to the conduction band, as it becomes a hydroxyl. In r²SCAN the lowest such way found has its top 0.98 eV over the start. That is only an upper bound, and has no rate, since the band lies well over its true edge at this k-point.", "hops": [{"hop": "H moves among the metals", "saddles_on_the_way": 1, "at_the_highest": "a rearrangement on the way", "H_moves_Å": [2.65], "film's_change": {"furthest_move": "O by 1.87 Å", "move_over_0.5_Å": "2 O", "bonds_broken": "2 In–O", "bonds_made": "1 Ga–O"}, "saddle": {"its_unstable_mode_moves_most": "O", "hydrogen": [{"nearest_O_Å": 2.638, "its_metals": "In at 1.80 Å (5 O)", "Bader_charge_e": -0.44}], "moving_O's_metals": "In at 1.98 Å (4 O), In at 2.09 Å (6 O), In at 2.62 Å (6 O)", "atoms_within_3.5_Å_of_the_moving_O_xyz": "O 0.00 0.00 0.00; In 0.33 -1.52 -1.23; In 0.49 0.69 1.91; In -2.41 0.95 0.41; O -1.06 2.06 1.44; Ga 2.05 1.73 -0.72; O -2.15 1.06 -1.60; O 1.95 2.05 1.06; O -0.48 -3.01 0.08; O 0.63 2.54 -1.60; O 1.92 -0.66 2.43; H 0.11 0.32 -3.22; O -0.73 -0.72 3.13; In -1.71 -2.21 1.80; O 3.00 0.34 -1.45; O -3.09 -1.10 0.70; O -1.42 -1.85 -2.48", "imaginary_wavenumber_cm⁻¹": 137}, "end": {"hydrogen_is": "H on metal", "hydrogen": [{"nearest_O_Å": 2.568, "its_metals": "In at 1.85 Å (5 O), In at 2.40 Å (5 O)", "Bader_charge_e": -0.47}]}, "end_over_the_start_eV": {"r²SCAN": 0.03, "HSE06": 0.04, "DD-PBE0": 0.05, "HISS": 0.12, "HSE06, relaxed": 0.03}, "barrier_eV": {"r²SCAN": 0.7, "HSE06": 0.8, "DD-PBE0": 0.82, "HISS": 0.97, "HSE06, relaxed": 0.75}, "barrier's_range_across_methods": {"eV": 0.27, "percent_of_their_mean": 33}, "zero-point_change_eV": -0.07, "rates": {"100 °C": {"prefactor_THz": 1800.0, "log10_of_the_rate_per_second": {"r²SCAN": 5.8, "HSE06": 4.5, "DD-PBE0": 4.1, "HISS": 2.2, "HSE06, relaxed": 5.1}, "range_in_decades": 3.6, "H's_rate_over_D's": 1.1}, "250 °C": {"prefactor_THz": 1500.0, "log10_of_the_rate_per_second": {"r²SCAN": 8.4, "HSE06": 7.5, "DD-PBE0": 7.2, "HISS": 5.9, "HSE06, relaxed": 7.9}, "range_in_decades": 2.6, "H's_rate_over_D's": 1.1}, "400 °C": {"prefactor_THz": 1300.0, "log10_of_the_rate_per_second": {"r²SCAN": 9.9, "HSE06": 9.1, "DD-PBE0": 8.9, "HISS": 7.9, "HSE06, relaxed": 9.5}, "range_in_decades": 2.0, "H's_rate_over_D's": 1.0}}, "notes": ["Its prefactor is unusually large, as the modes are much softer at the saddle. The harmonic rate may be too high."]}, {"hop": "H moves among the metals", "saddles_on_the_way": 2, "at_the_highest": "a rearrangement on the way", "H_moves_Å": [2.96], "film's_change": {"furthest_move": "O by 1.68 Å", "move_over_0.5_Å": "1 O and 1 In", "bonds_broken": "3 In–O and 2 Ga–O", "bonds_made": "1 Ga–O"}, "saddle": {"its_unstable_mode_moves_most": "O", "hydrogen": [{"nearest_O_Å": 2.677, "its_metals": "In at 1.74 Å (3 O)", "Bader_charge_e": -0.35}], "moving_O's_metals": "In at 2.06 Å (6 O), In at 2.08 Å (3 O), In at 2.55 Å (6 O)", "atoms_within_3.5_Å_of_the_moving_O_xyz": "O 0.00 0.00 0.00; In 0.39 0.85 1.83; In 1.08 -1.65 -0.67; In -2.36 0.97 0.13; O -1.84 0.72 -1.86; O -1.17 2.20 1.26; Ga 1.95 1.89 -0.87; O -0.53 -2.86 0.09; O 1.82 2.23 0.91; H 2.51 -1.79 0.32; In -1.77 -2.04 1.76; O 0.56 2.54 -1.95; O -0.84 -0.53 3.10; O 1.86 -0.20 2.80; O -3.16 -0.97 0.59; O 2.98 0.56 -1.61", "imaginary_wavenumber_cm⁻¹": 135}, "end": {"hydrogen_is": "H on metal", "hydrogen": [{"nearest_O_Å": 2.63, "its_metals": "In at 1.74 Å (3 O)", "Bader_charge_e": -0.36}]}, "end_over_the_start_eV": {"r²SCAN": 0.01, "HSE06": 0.01, "DD-PBE0": 0.04, "HISS": 0.12, "HSE06, relaxed": -0.01}, "barrier_eV": {"r²SCAN": 0.85, "HSE06": 0.91, "DD-PBE0": 0.96, "HISS": 1.14, "HSE06, relaxed": 0.89}, "barrier's_range_across_methods": {"eV": 0.29, "percent_of_their_mean": 30}, "zero-point_change_eV": -0.09, "rates": {"100 °C": {"prefactor_THz": 1600.0, "log10_of_the_rate_per_second": {"r²SCAN": 3.7, "HSE06": 2.9, "DD-PBE0": 2.3, "HISS": -0.2, "HSE06, relaxed": 3.2}, "range_in_decades": 3.9, "H's_rate_over_D's": 1.1}, "250 °C": {"prefactor_THz": 1200.0, "log10_of_the_rate_per_second": {"r²SCAN": 6.9, "HSE06": 6.3, "DD-PBE0": 5.8, "HISS": 4.1, "HSE06, relaxed": 6.5}, "range_in_decades": 2.8, "H's_rate_over_D's": 1.0}, "400 °C": {"prefactor_THz": 1000.0, "log10_of_the_rate_per_second": {"r²SCAN": 8.6, "HSE06": 8.2, "DD-PBE0": 7.8, "HISS": 6.5, "HSE06, relaxed": 8.3}, "range_in_decades": 2.2, "H's_rate_over_D's": 1.0}}, "notes": ["Its prefactor is unusually large, as the modes are much softer at the saddle. The harmonic rate may be too high, or another of its saddles may limit it."]}]}], "note_on_the_runs": "A run of rough relaxations has up to four, with the time of all and the steps of the longest.", "run_times": ["rough r²SCAN relaxations of a search, in our DFT code, 11 runs (181 atoms): 213 to 584 s each on 8 vCPUs (AMD EPYC).", "rough r²SCAN bands, with their saddles and descents, in our DFT code, 47 runs (181 atoms): 207 to 3,204 s each on 8 vCPUs (AMD EPYC, Intel Xeon).", "r²SCAN saddle search and single point, in our DFT code, 6 runs (181 atoms): 216 to 501 s each on 8 vCPUs (AMD EPYC, Intel Xeon).", "single points in HSE06, DD-PBE0, HISS, with the search for lower states, in our DFT code, 10 runs (181 atoms): 38 to 41 s each on one H200.", "HSE06 saddle search and single point, in our DFT code, 5 runs (181 atoms): 30 to 81 s each on one H200.", "r²SCAN relaxation and single point, in our DFT code, 5 runs (181 atoms): 166 to 389 s each on 8 vCPUs (AMD EPYC, Intel Xeon).", "HSE06 relaxation and single point, in our DFT code, 5 runs (181 atoms): 21 to 27 s each on one H200.", "the whole cell's rough r²SCAN force constants, by finite differences, in our DFT code, 7 runs (181 atoms): 180 to 226 s each on one H200.", "the whole cell's rough r²SCAN force constants, by finite differences, in our DFT code (181 atoms): 249 s on one H100.", "single points in r²SCAN, HSE06, DD-PBE0, HISS, with the search for lower states, in our DFT code, 2 runs (181 atoms): 56 to 65 s each on one H100."]}